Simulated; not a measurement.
{"formula": "K2Ni3S4", "space_group": "Fmmm", "property": "refractive index and optical absorption", "method": {"name": "r²SCAN by independent particles, moved to HSE06's gap, without excitons, local fields, phonons or spin–orbit coupling", "program": "dft"}, "notes": ["The onsets share the error of HSE06's gap. In our tests on eight compounds of Cr, Fe, Co or Ni without moments, HSE06's gap was always wider than the measured one, by 0.5 to 2.3 eV, about as much as it lay above plain r²SCAN's.", "Coordinates of k are in the reciprocal axes of the conventional cell."], "caution": "Some of these results are doubtful; see the notes after them.", "structure": {"cell": {"a": 5.81, "b": 9.851, "c": 13.142}, "sites": [["K", "8i", 0, 0, 0.3412], ["Ni", "4a", 0, 0, 0], ["Ni", "8e", 0.25, 0.25, 0], ["S", "16m", 0, 0.1674, 0.1099]], "relaxed_in": "r²SCAN", "starting_structure": "a calculated one from the Alexandria database"}, "values": {"refractive_index_at_long_wavelengths": 2.43, "electronic_permittivity": 5.89, "refractive_index_at_589_nm": 2.68, "refractive_index_at_589_nm_by_polarisation": {"along a": 2.72, "along b": 2.71, "along c": 2.62}, "birefringence_at_long_wavelengths": 0.135, "birefringence_at_589_nm": 0.094, "abbe_number": null, "onset_of_direct_absorption_at_1_per_μm_eV": 2.53, "onset_above_band_gap_eV": 0.38, "onset_of_direct_absorption_at_10_per_μm_eV": 2.84, "direct_absorption_at_589_nm_per_μm": 0, "efficiency_of_an_ideal_solar_cell_0.5_μm_thick_by_direct_absorption_percent": 10.0}, "ground_state": {"method": "r²SCAN", "program": "dft", "energy_above_hull_meV_per_atom": 0, "magnetic_order": "none"}, "notes_on_the_results": {"notes": ["The shift to HSE06's gap, of 1.35 eV, is probably set by d or f levels. It would then be false for the other transitions, and this spectrum far from the real one.", "Every transition is moved up by 1.35 eV, which makes the least direct gap 2.44 eV, as in HSE06. The band gap in HSE06 is 2.15 eV, and without phonons nothing is absorbed between the two.", "The transition across r²SCAN's least direct gap, at a point near k = (0.5, 0, 1), is forbidden or nearly so: its Kane energy 2|p|²/m is under 0.01 eV. No transition at that point up to 3.0 eV higher has a mean Kane energy of 1 eV.", "Some polarisation reaches 1 per μm at 2.49 eV, and each has done so by 2.99 eV. But they don't all reach it at once until 3.22 eV. By axis, it is first reached at 2.99 eV along a, 2.69 eV along b and 2.49 eV along c.", "Up to 9 eV, the mean ε₂, smoothed by 0.1 eV, has 6 peaks, of which the lowest in energy and the most prominent are 3.3 at 2.9 eV, 11 at 3.8 eV, 5.6 at 4.8 eV and 6.8 at 5.9 eV.", "The mean index rises by 0.3815 from 656 to 486 nm, for an Abbe number of 4.4, which doesn't count, since the crystal absorbs at or near those wavelengths.", "Sunlight (AM1.5G) offers 11.5 mA/cm² above the band gap of 2.15 eV, of which a film 500 nm thick on a mirror, with no reflection at its front, absorbs 5.9 by direct transitions. With only the radiative loss of a perfect absorber with that gap, a film's efficiency would be 10.0%. That is as uncertain as the absorption near the edge.", "The shift exceeds the gap that it corrects, so the strength of the absorption near the edge is uncertain.", "The remaining notes are on the crystal's structure and ground state.", "At its size, the gap in r²SCAN is typically 20 to 40% too narrow, by our tests, and can be under half the real one."], "on_the_method": {"known_error": "In our test on pyrite, in which so large a shift was set by d levels, this method put the edge of absorption over 1 eV too high."}}, "run_times": {"this_property": ["HSE06 single point with band energies (9 atoms, 5×5×5 k-mesh, bands at 9 k-points): 29 s on 16 vCPUs (Intel Xeon).", "r²SCAN single point with independent-particle optics (9 atoms, 192 k-points, 48-point k-mesh for the optics, 100 bands, k·p interpolation between the k-points): 84 s on 4 vCPUs (Intel Xeon).", "r²SCAN single point with independent-particle optics (9 atoms, 192 k-points, 1 k-point for the optics, 29 empty bands): 30 s on 4 vCPUs (Intel Xeon).", "Together these used 15 vCPU-minutes."]}}